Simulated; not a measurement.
{"capacitor": "A film of wurtzite Al₀.₆₇Sc₀.₃₃N (0001), 8 cation planes thick, at the polar bulk's lattice, between Al(111) electrodes, with 2/3 N added for each outermost cation at the top face", "model": "It's a periodic stack at 0 K, which starts as one domain with abrupt, coherent interfaces, though the search may move their outermost anions. One slab of the electrode joins the film's top to the next image's bottom, which shorts the capacitor. The cell's area is 27.6 Å², each plane has 3 of the film's cations, and the electrodes are strained onto it. The alloy is one ordered arrangement, with the same composition in every layer, and its rarer cations in zigzag chains of neighbours across the film, so its gap can differ from a random alloy's. Unless a change is named, the film starts stoichiometric, in whole bilayers. Polarisation is counted from the flat, layered form's, so it points to the metal-polar face.", "method": "Plane-wave PAW DFT in VASP 6.6.1 at 520 eV, with 6 irreducible k-points, Gaussian smearing of 0.15 eV and no spin. For each face the learned potential PET-MAD proposed structures, from a basin-hopping search of the registry and the outermost atoms' places, at one orientation of the electrode. Where it found several low ones, they were ranked by three DFT steps each, in a film of 6 cation planes whose middle was held as in the bulk. The whole stack's atoms and its third cell vector were then relaxed in r²SCAN+rVV10, with PET-MAD proposing the steps. Every other method is a single point on that structure. A barrier is the distance from the Fermi level to the film's band edge, extrapolated to its outermost cations along the straight line of the electrostatic potential at its middle's atoms, whose slope is the field. In a polar (001) fluorite that line is fitted with a tail from each face, which falls to 31% a plane, so its field is the one that the middle would have without the faces' distortions. r²SCAN+rVV10's edges are those of a crystal that repeats the film's middle, on a Γ-centred mesh and without spin–orbit coupling. Each other method's edges are those, moved by its difference from r²SCAN+rVV10 in the bulk. r²SCAN+rVV10, PBEsol, LDA and RPBE, whose gaps are too small, are each self-consistent in the whole stack, as is TASK, whose gap is wider. The values with HSE06's edges keep r²SCAN+rVV10's potential and Fermi level in the stack. The polarisation is the Berry phase of the crystal that repeats the middle, and the displacement field adds the electrons' response to the film's field, by PBEsol's optical permittivity. A layer's offset is null where it lacks a fifth or more of the bulk's anions. A contact is a pair within 1.2 times the sum of its covalent radii, and isn't a bond where anions lie between two metals.", "known_errors": "These ideal interfaces miss our marks against measured ones, which are rough, oxidised and full of defects. Our 52 barriers with HSE06's edges are a mean of 0.6 eV (28%) off, counting three that we couldn't calculate as wholly wrong, and their changes between electrodes 0.47 eV (94%), with 71% of signs right. In GaN the Fermi level always came out too near the valence band, by up to 1.2 eV. In our own tests, HSE06 in the whole stack differed from its edges alone by a mean of 0.15 eV, and by up to 0.7 (25%). An electrode twice as thick moved two stacks' barriers by up to 0.07 eV (3%), and Quantum ESPRESSO matched VASP's PBEsol barriers to a mean of 0.01 eV (under 1%). The barriers' changes on switching also miss our mark. Eight are a mean of 0.7 eV (130%) from measured ones, which is worse than guessing no change. SrRuO₃'s screening length on BaTiO₃ is 2.1 and 3.4 times two measured ones. An electrode twice as thick moved two stacks' changes by 0.05 eV (14 and 10%). The four built-in voltages that we checked against measurements were a mean of 1.3 V (about 190%) off, and two had the wrong sign. These energies have no measured values to be checked against. Faces of nearly the same energy can have very different barriers, and the search can miss a lower one. Between HfO₂, Hf₀.₅Zr₀.₅O₂ and ZrO₂ on one electrode, beyond the usual shift between those films, 30% of the barriers differed by over 0.25 eV (14% of their mean), and the worst by 2.5 eV, which can reverse the change on switching. So such a difference may come from the face that was found, and not from the film or electrode.", "numerical_checks": {"polarised_upwards": "The relaxation took 6 DFT points, and left a largest force of 0.013 eV/Å. A single point with spin ended with no moment over 0.05 µB. A finer k-mesh moves PBEsol's barriers by up to 0.020 eV (0.7% of its gap), and the voltage across the film from 0.011 to 0.011 V.", "polarised_downwards": "The relaxation took 5 DFT points, and left a largest force of 0.018 eV/Å. A single point with spin ended with no moment over 0.05 µB. A finer k-mesh moves PBEsol's barriers by up to 0.020 eV (0.7% of its gap), and the voltage across the film from -0.068 to -0.074 V (by 10%)."}, "doubts": ["Some of these results are doubtful; see the notes after them."], "the_film's_bulk": {"lattice": "stress-free", "atoms_in_its_cell": 12, "that_cell's_r²SCAN+rVV10_edges_A": [5.636, 5.657, 4.96], "angles_deg": [90.0, 90.0, 119.9], "gaps_eV": {"r²SCAN+rVV10": 3.28, "PBEsol": 2.8, "LDA": 2.75, "RPBE": 2.94, "TASK": 3.93, "HSE06": 4.2}, "the_polar_phase's_r²SCAN+rVV10_polarisation_across_the_film_uC_per_cm2": 106.3, "its_PBEsol_optical_permittivity": 5.7}, "the_electrodes": {"crystal": "fcc Al", "face": "Al(111)", "r²SCAN+rVV10_bulk_a_b_c_A": [3.984, 3.984, 3.984], "principal_strains_to_fit_the_film_percent": [0.5, 0.0], "atomic_planes": 5, "atoms_in_its_first_plane": {"Al": 4}}, "on_switching": {"about": "Each polarity has its own lowest interfaces, so these include any change in their bonding or registry, which a real electrode may not follow. The effective screening length is ε₀ times the barrier's change over the displacement field's, and is negative where that bonding outweighs the imperfect screening.", "the_bottom_electrode": {"electron_barrier_with_the_polarisation_pointing_away_less_towards_it_eV": {"r²SCAN+rVV10": -0.12, "PBEsol": -0.07, "LDA": -0.05, "RPBE": -0.08, "TASK": -0.2, "the_methods_agree_in_sign": "yes", "PBEsol_on_a_finer_k-mesh": -0.07}, "r²SCAN+rVV10_effective_screening_length_A": -0.005}, "the_top_electrode": {"electron_barrier_with_the_polarisation_pointing_away_less_towards_it_eV": {"r²SCAN+rVV10": -0.01, "PBEsol": -0.01, "LDA": -0.01, "RPBE": 0.0, "TASK": 0.03, "the_methods_agree_in_sign": "too close to tell", "PBEsol_on_a_finer_k-mesh": -0.01}, "r²SCAN+rVV10_effective_screening_length_A": -0.001}, "built-in_voltage_as_the_top's_electron_barrier_less_the_bottom's_interpolated_to_no_displacement_field_V": {"r²SCAN+rVV10": -0.02, "PBEsol": -0.03, "LDA": -0.03, "RPBE": -0.02, "TASK": -0.03, "the_methods_agree_in_sign": "too close to tell"}, "mean_of_the_two_electron_barriers_upwards_less_downwards_eV": {"r²SCAN+rVV10": -0.05, "PBEsol": -0.03, "LDA": -0.02, "RPBE": -0.04, "TASK": -0.11, "the_methods_agree_in_sign": "too close to tell"}, "energy_polarised_upwards_less_downwards_J_per_m2": {"r²SCAN+rVV10": -0.13, "PBEsol": -0.16, "LDA": -0.14, "RPBE": -0.03, "the_methods_agree_in_sign": "too close to tell", "PBEsol_on_a_finer_k-mesh": -0.18}, "r²SCAN+rVV10_voltage_on_the_top_electrode_that_would_make_both_equally_stable_to_first_order_V": 0.06}, "what_the_change_does": {"about": "These are against the same capacitor with no change. The changed face was searched afresh, so they include any change in its reconstruction or registry, which can outweigh a small change's own effect. The N comes from N₂ at 0 K, with no zero-point energy or correction of the molecule's binding.", "without_the_change": "It stays polar, with 101% of the bulk's polarisation across its middle.", "polarised_upwards": {"outcome": "It stays polar, with 101% of the bulk's polarisation across its middle.", "shift_of_the_top's_electron_barrier_eV": {"r²SCAN+rVV10": -0.16, "PBEsol": -0.15, "LDA": -0.15, "RPBE": -0.14, "TASK": -0.19, "the_methods_agree_in_sign": "yes"}, "energy_of_the_change_eV_for_each_atom_added": {"r²SCAN+rVV10": -2.84, "PBEsol": -2.41, "LDA": -2.87, "RPBE": -1.83, "the_methods_agree_in_sign": "yes", "PBEsol_on_a_finer_k-mesh": -2.4}}, "polarised_downwards": {"outcome": "It stays polar, with 100% of the bulk's polarisation across its middle.", "shift_of_the_top's_electron_barrier_eV": {"r²SCAN+rVV10": -0.01, "PBEsol": -0.02, "LDA": -0.04, "RPBE": 0.0, "TASK": 0.04, "the_methods_agree_in_sign": "too close to tell"}, "energy_of_the_change_eV_for_each_atom_added": {"r²SCAN+rVV10": -2.73, "PBEsol": -2.27, "LDA": -2.75, "RPBE": -1.8, "the_methods_agree_in_sign": "yes", "PBEsol_on_a_finer_k-mesh": -2.25}}}, "polarised_upwards": {"outcome": "It stays polar, with 101% of the bulk's polarisation across its middle.", "between_the_outermost_cation_planes_A": 17.38, "barriers_at_the_bottom_and_top_eV": {"HSE06's edges on r²SCAN+rVV10's line-up": {"for_electrons": [1.28, 1.32], "for_holes": [2.99, 2.95]}, "r²SCAN+rVV10": {"for_electrons": [0.94, 0.98], "for_holes": [2.42, 2.38]}, "PBEsol": {"for_electrons": [0.71, 0.72], "for_holes": [2.16, 2.15]}, "LDA": {"for_electrons": [0.66, 0.66], "for_holes": [2.16, 2.16]}, "RPBE": {"for_electrons": [0.83, 0.85], "for_holes": [2.19, 2.17]}, "TASK": {"for_electrons": [1.24, 1.3], "for_holes": [2.76, 2.7]}, "PBEsol_on_a_finer_k-mesh": {"for_electrons": [0.73, 0.74], "for_holes": [2.14, 2.13]}}, "upward_field_in_the_film_MV_per_cm": {"r²SCAN+rVV10": 0.2, "PBEsol": 0.1, "LDA": 0.0, "RPBE": 0.1, "TASK": 0.3}, "r²SCAN+rVV10_in_the_middle": {"upward_polarisation_of_its_structure_at_no_field_uC_per_cm2": 107.2, "upward_displacement_field_uC_per_cm2": 107.3, "strain_across_the_film_percent": 0.1}, "r²SCAN+rVV10_cation_planes_from_the_bottom": {"height_A": [0.0, 2.49, 4.98, 7.46, 9.94, 12.43, 14.89, 17.38], "cations'_offset_above_their_layer's_anions_A": [0.49, 0.51, 0.51, 0.51, 0.51, 0.51, 0.5, 0.52], "that_offset_in_the_bulk_A": [0.5, 0.5, 0.5, 0.5, 0.5, 0.5, 0.5, 0.5], "states_at_the_Fermi_level_per_eV_and_cation": [0.024, 0.0026, 0.00049, 0.00011, 3.4e-05, 0.00038, 0.00081, 0.025], "cations'_mean_Bader_charge_e": [2.22, 2.23, 2.22, 2.23, 2.23, 2.23, 2.23, 2.21]}, "r²SCAN+rVV10_interfaces": {"bottom": {"outermost_cations_to_the_electrode's_first_plane_A": 2.58, "that_plane's_buckling_A": 0.84, "outermost_non-metals'_heights_beyond_those_cations_A": {"N": [0.33, 0.56, 0.58]}, "contacts_from_the_film_to_the_electrode": [{"pair": "N–Al", "per_nm2": 10.9, "shortest_and_mean_A": [1.93, 1.95]}, {"pair": "Sc–Al", "per_nm2": 14.5, "shortest_and_mean_A": [2.92, 3.24]}], "Bader_charge_of_the_electrode's_nearer_half_e_per_nm2": 5.72, "outermost_non-metals'_mean_Bader_charges_e": {"N": -2.28}, "search": "PET-MAD relaxed 192 structures, and DFT tried 4. In J/m² over the chosen one they had 0.00, 0.16, 0.41, 0.45 in r²SCAN+rVV10, roughly, and 0.00, 0.07, 0.30, 0.31 on PET-MAD."}, "top": {"outermost_cations_to_the_electrode's_first_plane_A": 2.92, "that_plane's_buckling_A": 0.32, "outermost_non-metals'_heights_beyond_those_cations_A": {"N": [-0.53, -0.53, -0.51, 1.9, 1.91]}, "contacts_from_the_film_to_the_electrode": [{"pair": "N–Al", "per_nm2": 21.7, "shortest_and_mean_A": [1.88, 1.88]}, {"pair": "Sc–Al", "per_nm2": 3.6, "shortest_and_mean_A": [3.19, 3.19]}], "Bader_charge_of_the_electrode's_nearer_half_e_per_nm2": 12.9, "outermost_non-metals'_mean_Bader_charges_e": {"N": -2.32}, "search": "PET-MAD relaxed 192 structures, and DFT tried 2. In J/m² over the chosen one they had 0.00, 0.25 in r²SCAN+rVV10, roughly, and 0.00, 0.04 on PET-MAD."}}, "r²SCAN+rVV10_structure": {"formula": "N26Sc8Al36", "cell_A": [[5.636, 0.0, 0.0], [-2.818, 4.905, 0.0], [1.652, 1.618, 32.309]], "atoms_x_y_z_A": "Al 4.21 0.83 -5.13; Al 1.49 0.78 -5.10; Al 2.83 3.18 -5.06; Al 0.02 3.23 -4.77; Al 2.79 4.89 -3.12; Al 1.51 2.63 -2.46; Al 4.25 2.14 -2.45; Al -0.39 4.90 -2.28; N 1.69 3.04 -0.58; N 4.51 1.85 -0.56; N -0.75 4.89 -0.33; Sc 2.71 4.89 -0.20; Al 2.78 1.67 0.10; Al -0.04 3.20 0.11; N 0.03 3.10 1.96; N 2.85 1.77 1.96; N 2.61 4.89 2.02; Sc -0.95 4.89 2.41; Al 4.63 1.64 2.53; Al 1.82 3.23 2.53; N 4.57 1.75 4.41; N 1.75 3.12 4.41; N -0.85 4.89 4.59; Sc 2.71 4.89 4.95; Al -0.03 3.21 5.00; Al 2.78 1.66 5.00; N 0.04 3.11 6.88; N 2.86 1.77 6.88; N 2.63 4.89 7.10; Sc -0.91 4.89 7.41; Al 4.64 1.67 7.49; Al 1.82 3.21 7.49; N 4.56 1.77 9.37; N 1.74 3.11 9.37; N -0.85 4.89 9.57; Sc 2.70 4.89 9.89; Al -0.04 3.21 9.97; Al 2.78 1.67 9.97; N 0.04 3.11 11.84; N 2.86 1.77 11.84; N 2.62 4.89 12.07; Sc -0.91 4.89 12.36; Al 4.63 1.68 12.46; Al 1.81 3.20 12.46; N 4.54 1.79 14.34; N 1.73 3.09 14.34; N -0.83 4.89 14.52; Sc 2.70 4.89 14.77; Al -0.04 3.22 14.96; Al 2.78 1.67 14.96; N 0.01 3.13 16.85; N 2.83 1.75 16.85; N 2.63 4.90 16.87; Sc -0.99 4.89 17.34; Al 4.64 1.63 17.40; Al 1.82 3.26 17.40; N 4.63 1.63 19.29; N 1.81 3.27 19.29; Al 0.40 2.46 20.22; Al 1.80 4.90 20.22; Al 3.21 2.44 20.23; Al 1.81 0.01 20.53; Al 3.14 4.07 22.57; Al 0.38 4.04 22.60; Al 1.75 1.64 22.63; Al 4.57 1.60 22.65; Al -1.10 3.24 24.85; Al 0.30 0.77 24.95; Al 3.14 0.77 24.95; Al 1.71 3.27 25.02"}}, "polarised_downwards": {"outcome": "It stays polar, with 100% of the bulk's polarisation across its middle.", "between_the_outermost_cation_planes_A": 17.42, "barriers_at_the_bottom_and_top_eV": {"HSE06's edges on r²SCAN+rVV10's line-up": {"for_electrons": [1.39, 1.3], "for_holes": [2.81, 2.9]}, "r²SCAN+rVV10": {"for_electrons": [1.05, 0.97], "for_holes": [2.23, 2.32]}, "PBEsol": {"for_electrons": [0.78, 0.72], "for_holes": [2.02, 2.08]}, "LDA": {"for_electrons": [0.72, 0.65], "for_holes": [2.03, 2.1]}, "RPBE": {"for_electrons": [0.91, 0.85], "for_holes": [2.04, 2.1]}, "TASK": {"for_electrons": [1.44, 1.32], "for_holes": [2.49, 2.61]}, "PBEsol_on_a_finer_k-mesh": {"for_electrons": [0.8, 0.73], "for_holes": [2.0, 2.07]}}, "upward_field_in_the_film_MV_per_cm": {"r²SCAN+rVV10": -0.5, "PBEsol": -0.4, "LDA": -0.4, "RPBE": -0.4, "TASK": -0.7}, "r²SCAN+rVV10_in_the_middle": {"upward_polarisation_of_its_structure_at_no_field_uC_per_cm2": -106.5, "upward_displacement_field_uC_per_cm2": -106.8, "strain_across_the_film_percent": 0.1}, "r²SCAN+rVV10_cation_planes_from_the_bottom": {"height_A": [0.0, 2.52, 4.98, 7.46, 9.95, 12.43, 14.91, 17.42], "cations'_offset_above_their_layer's_anions_A": [-0.54, -0.5, -0.5, -0.51, -0.51, -0.51, -0.51, -0.51], "that_offset_in_the_bulk_A": [-0.5, -0.5, -0.5, -0.5, -0.5, -0.5, -0.5, -0.5], "states_at_the_Fermi_level_per_eV_and_cation": [0.045, 0.0063, 0.00074, 0.00013, 3.2e-05, 7.4e-05, 0.0006, 0.0045], "cations'_mean_Bader_charge_e": [2.05, 2.23, 2.23, 2.23, 2.23, 2.23, 2.23, 2.24]}, "r²SCAN+rVV10_interfaces": {"bottom": {"outermost_cations_to_the_electrode's_first_plane_A": 2.69, "that_plane's_buckling_A": 0.05, "outermost_non-metals'_heights_beyond_those_cations_A": {"N": [-0.56, -0.56, -0.51]}, "contacts_from_the_film_to_the_electrode": [{"pair": "Al–Al", "per_nm2": 3.6, "shortest_and_mean_A": [2.74, 2.74]}, {"pair": "Sc–Al", "per_nm2": 10.9, "shortest_and_mean_A": [3.06, 3.12]}], "Bader_charge_of_the_electrode's_nearer_half_e_per_nm2": -2.61, "outermost_non-metals'_mean_Bader_charges_e": {"N": -2.24}, "search": "PET-MAD relaxed 192 structures, and DFT tried 2. In J/m² over the chosen one they had 0.01, 0.00 in r²SCAN+rVV10, roughly, and -0.04, 0.00 on PET-MAD."}, "top": {"outermost_cations_to_the_electrode's_first_plane_A": 2.78, "that_plane's_buckling_A": 1.71, "outermost_non-metals'_heights_beyond_those_cations_A": {"N": [0.39, 0.57, 0.57, 2.38, 3.04]}, "contacts_from_the_film_to_the_electrode": [{"pair": "N–Al", "per_nm2": 36.2, "shortest_and_mean_A": [1.82, 1.88]}, {"pair": "Sc–Al", "per_nm2": 10.9, "shortest_and_mean_A": [2.89, 2.9]}], "Bader_charge_of_the_electrode's_nearer_half_e_per_nm2": 22.21, "outermost_non-metals'_mean_Bader_charges_e": {"N": -2.31}, "search": "PET-MAD relaxed 192 structures, and DFT tried 4. In J/m² over the chosen one they had 0.06, 0.00, 0.22, 0.42 in r²SCAN+rVV10, roughly, and -0.00, 0.00, 0.27, 0.30 on PET-MAD."}}, "r²SCAN+rVV10_structure": {"formula": "N26Sc8Al36", "cell_A": [[5.636, 0.0, 0.0], [-2.818, 4.905, 0.0], [-1.112, -0.299, 32.931]], "atoms_x_y_z_A": "Al 1.06 3.45 -7.41; Al -0.38 1.03 -7.35; Al 2.47 1.00 -7.35; Al -1.76 3.41 -7.33; Al 3.83 0.13 -5.05; Al 1.01 0.14 -5.04; Al 2.42 2.58 -5.00; Al -0.40 2.60 -4.98; Al 2.41 4.19 -2.70; Al -0.43 4.24 -2.70; Al 1.02 1.75 -2.70; Al 3.87 1.77 -2.66; Sc 0.93 4.88 -0.04; Al 3.77 3.24 0.00; Al 0.94 1.61 0.04; N -2.67 4.87 0.51; N 2.75 1.75 0.56; N -0.07 3.11 0.56; Al 2.81 1.64 2.46; Al -0.02 3.21 2.46; Sc -2.77 4.87 2.63; N 0.77 4.88 2.92; N 1.03 1.77 3.05; N 3.85 3.08 3.07; Al 0.95 1.67 4.94; Al 3.77 3.19 4.95; Sc 0.85 4.88 5.06; N -2.68 4.88 5.33; N 2.72 1.76 5.56; N -0.10 3.09 5.56; Al 2.80 1.66 7.44; Al -0.02 3.19 7.44; Sc -2.75 4.88 7.51; N 0.79 4.88 7.84; N 3.84 3.10 8.04; N 1.02 1.75 8.04; Al 3.77 3.20 9.92; Al 0.95 1.65 9.92; Sc 0.87 4.88 10.01; N -2.68 4.88 10.33; N -0.09 3.10 10.51; N 2.73 1.76 10.52; Al -0.02 3.19 12.39; Al 2.80 1.66 12.40; Sc -2.75 4.88 12.49; N 0.79 4.88 12.80; N 3.85 3.10 13.00; N 1.02 1.76 13.00; Al 3.77 3.20 14.89; Al 0.94 1.65 14.89; Sc 0.88 4.87 14.96; N -2.68 4.87 15.30; N 2.73 1.75 15.47; N -0.09 3.09 15.50; Al 2.79 1.65 17.33; Al -0.02 3.19 17.38; Sc -2.77 4.87 17.55; N 0.71 4.88 17.81; N 3.86 3.03 17.99; N 1.06 1.80 17.99; Al 3.77 0.12 19.71; N 2.77 4.86 19.80; Al 3.54 3.20 19.83; Al 1.01 1.46 19.84; N 2.80 1.57 20.46; Al -0.01 3.26 21.42; Al 2.81 1.50 22.39; Al 0.04 1.48 23.27; Al -1.53 3.99 23.31; Al 1.44 4.07 23.34"}}, "notes_on_the_results": {"doubts": ["With the film polarised upwards, the bottom electrode's plane 1, counted from the film, rearranged, with atoms 0.4 Å (rms) from its crystal's sites.", "With the film polarised downwards, the top electrode's planes 1 and 2, counted from the film, rearranged, with atoms up to 1.0 Å (rms) from its crystal's sites.", "In the capacitor that it's compared with, the bottom electrode's plane 1, counted from the film, rearranged, with atoms 0.4 Å (rms) from its crystal's sites."]}, "run_times": ["r²SCAN+rVV10 relaxation of the film's bulk crystal in VASP (12 atoms): 1,844 s on 32 vCPUs (AMD EPYC).", "r²SCAN+rVV10, PBEsol, LDA, RPBE, TASK band edges of the film's bulk crystal in VASP (12 atoms): 82 s on 32 vCPUs (Intel Xeon).", "HSE06 band edges of the film's bulk crystal in VASP (12 atoms): 927 s on 32 vCPUs (AMD EPYC).", "r²SCAN+rVV10 Berry phases and PBEsol optical permittivity of the film's bulk crystal in VASP (12 atoms): 672 s on 32 vCPUs (AMD EPYC).", "r²SCAN+rVV10 relaxation of an electrode's bulk crystal in VASP (4 atoms): 194 s on 16 vCPUs (AMD EPYC).", "r²SCAN+rVV10 relaxation and single points of a molecule in VASP (2 atoms): 178 s on 16 vCPUs (AMD EPYC).", "search for an interface's structure with the learned potential PET-MAD, 4 runs (44 to 46 atoms): 204 to 340 s each on 32 vCPUs (AMD EPYC, Intel Xeon).", "first relaxation of a capacitor with the learned potential PET-MAD, 14 runs (56 to 70 atoms): 11 to 21 s each on 8 vCPUs (AMD EPYC, Intel Xeon).", "r²SCAN+rVV10 relaxation of a capacitor in VASP, with steps from PET-MAD, 14 runs (56 to 70 atoms): 487 to 1,383 s each on 32 vCPUs (AMD EPYC, Intel Xeon).", "r²SCAN+rVV10 single point of a capacitor in VASP, with Bader charges by critic2, 3 runs (68 to 70 atoms): 266 to 330 s each on 32 vCPUs (AMD EPYC, Intel Xeon).", "PBEsol, LDA, RPBE single points of a capacitor in VASP, 3 runs (68 to 70 atoms): 239 to 361 s each on 32 vCPUs (AMD EPYC, Intel Xeon).", "PBEsol single point of a capacitor in VASP, 3 runs (68 to 70 atoms): 186 to 233 s each on 32 vCPUs (AMD EPYC).", "r²SCAN+rVV10 single point of a capacitor with spin in VASP, 3 runs (68 to 70 atoms): 531 to 1,044 s each on 32 vCPUs (AMD EPYC, Intel Xeon).", "TASK single point of a capacitor in VASP, 3 runs (68 to 70 atoms): 276 to 434 s each on 32 vCPUs (AMD EPYC).", "r²SCAN+rVV10 band edges and Berry phase of a crystal that repeats the film's middle in VASP, 3 runs (12 atoms): 90 to 100 s each on 32 vCPUs (AMD EPYC)."]}